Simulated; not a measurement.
{"series": "Responses to fields and strains: Fluorite oxides with 1 Ba on cation sites and 1 anion vacancy, in a cell of 32 formula units, as a (001) film at -3% strain", "what_changes": "the host", "about": "These values are gathered from the members' own records, and the series may have further members that aren't given here. A pair of members is compared in the methods that have both. The methods disagree on it if two put it in opposite orders, each by more than any stated margin, and it's otherwise too close to tell if one is within that margin. Signs are counted likewise. A percentage is null where the mean size is within the margin. Agreement between methods doesn't show that they're right.", "quantities": [{"quantity": "the polar phase's static permittivity normal to the film", "methods_and_checks": ["DFT, for one domain at 0 K, from structures that the learned potential PET-MAD proposed. Each functional has its own relaxations. Against measurements, the static permittivity of stress-free cells in r²SCAN+rVV10 had errors of −31 to +145% (8 values) in HfO2 and its alloys and −11 to +27% (6 values) in ZrO2 and its alloys."], "members": [{"member": "Hf0.5Zr0.5O2", "r²SCAN+rVV10": 24.6, "r²SCAN": 24.8, "PBEsol": 25.3, "LDA": 24.6}, {"member": "HfO2", "r²SCAN+rVV10": 21.7, "r²SCAN": 21.9, "PBEsol": 22.5, "LDA": 21.6}, {"member": "ZrO2", "r²SCAN+rVV10": 27.3, "r²SCAN": 27.6, "PBEsol": 28.1, "LDA": 27.3}], "agreement": {"margin": 0.3, "all methods": {"on_each_member's_sign": {"agree": 3, "disagree": 0}, "on_each_pair's_order": {"agree": 3, "disagree": 0}}, "r²SCAN against r²SCAN+rVV10": {"on_each_member's_sign": {"agree": 3, "disagree": 0}, "on_each_pair's_order": {"agree": 3, "disagree": 0}, "mean_difference": 0.233, "mean_absolute_difference_as_percent_of_the_mean_size": 1.0, "mean_absolute_difference_in_changes_between_members_as_percent_of_their_mean_size": 1.8}, "PBEsol against r²SCAN+rVV10": {"on_each_member's_sign": {"agree": 3, "disagree": 0}, "on_each_pair's_order": {"agree": 3, "disagree": 0}, "mean_difference": 0.767, "mean_absolute_difference_as_percent_of_the_mean_size": 3.1, "mean_absolute_difference_in_changes_between_members_as_percent_of_their_mean_size": 1.8}, "LDA against r²SCAN+rVV10": {"on_each_member's_sign": {"agree": 3, "disagree": 0}, "on_each_pair's_order": {"agree": 3, "disagree": 0}, "mean_difference": -0.0333, "mean_absolute_difference_as_percent_of_the_mean_size": 0.1, "mean_absolute_difference_in_changes_between_members_as_percent_of_their_mean_size": 1.8}}}, {"quantity": "the polar phase's e33, in C/m²", "methods_and_checks": ["DFT, for one domain at 0 K, from structures that the learned potential PET-MAD proposed. Each functional has its own relaxations. Signs are for an axis along the polarisation, as counted from the fluorite structure. This quantity wasn't checked against measurements in HfO2 or ZrO2."], "members": [{"member": "Hf0.5Zr0.5O2", "r²SCAN+rVV10": -0.69, "r²SCAN": -0.43, "PBEsol": -0.62, "LDA": -0.97}, {"member": "HfO2", "r²SCAN+rVV10": -0.6, "r²SCAN": -0.4, "PBEsol": -0.56, "LDA": -0.81}, {"member": "ZrO2", "r²SCAN+rVV10": -0.7, "r²SCAN": -0.43, "PBEsol": -0.66, "LDA": -1.08}], "agreement": {"margin": 0.015, "all methods": {"on_each_member's_sign": {"agree": 3, "disagree": 0}, "on_each_pair's_order": {"agree": 2, "disagree": 0, "too_close_to_tell": 1}}, "r²SCAN against r²SCAN+rVV10": {"on_each_member's_sign": {"agree": 3, "disagree": 0}, "on_each_pair's_order": {"agree": 2, "disagree": 0, "too_close_to_tell": 1}, "mean_difference": 0.243, "mean_absolute_difference_as_percent_of_the_mean_size": 36.7, "mean_absolute_difference_in_changes_between_members_as_percent_of_their_mean_size": 70.0}, "PBEsol against r²SCAN+rVV10": {"on_each_member's_sign": {"agree": 3, "disagree": 0}, "on_each_pair's_order": {"agree": 2, "disagree": 0, "too_close_to_tell": 1}, "mean_difference": 0.05, "mean_absolute_difference_as_percent_of_the_mean_size": 7.5, "mean_absolute_difference_in_changes_between_members_as_percent_of_their_mean_size": 30.0}, "LDA against r²SCAN+rVV10": {"on_each_member's_sign": {"agree": 3, "disagree": 0}, "on_each_pair's_order": {"agree": 2, "disagree": 0, "too_close_to_tell": 1}, "mean_difference": -0.29, "mean_absolute_difference_as_percent_of_the_mean_size": 43.7, "mean_absolute_difference_in_changes_between_members_as_percent_of_their_mean_size": 170.0}}}, {"quantity": "the polar phase's d33 with its plane clamped, in pm/V", "methods_and_checks": ["DFT, for one domain at 0 K, from structures that the learned potential PET-MAD proposed. Each functional has its own relaxations. Signs are for an axis along the polarisation, as counted from the fluorite structure. This quantity wasn't checked against measurements in HfO2 or ZrO2."], "members": [{"member": "Hf0.5Zr0.5O2", "r²SCAN+rVV10": -1.75, "r²SCAN": -1.11, "PBEsol": -1.63, "LDA": -2.45}, {"member": "HfO2", "r²SCAN+rVV10": -1.45, "r²SCAN": -0.96, "PBEsol": -1.39, "LDA": -1.94}, {"member": "ZrO2", "r²SCAN+rVV10": -1.84, "r²SCAN": -1.12, "PBEsol": -1.78, "LDA": -2.8}], "agreement": {"margin": 0.05, "all methods": {"on_each_member's_sign": {"agree": 3, "disagree": 0}, "on_each_pair's_order": {"agree": 2, "disagree": 0, "too_close_to_tell": 1}}, "r²SCAN against r²SCAN+rVV10": {"on_each_member's_sign": {"agree": 3, "disagree": 0}, "on_each_pair's_order": {"agree": 2, "disagree": 0, "too_close_to_tell": 1}, "mean_difference": 0.617, "mean_absolute_difference_as_percent_of_the_mean_size": 36.7, "mean_absolute_difference_in_changes_between_members_as_percent_of_their_mean_size": 59.0}, "PBEsol against r²SCAN+rVV10": {"on_each_member's_sign": {"agree": 3, "disagree": 0}, "on_each_pair's_order": {"agree": 3, "disagree": 0}, "mean_difference": 0.08, "mean_absolute_difference_as_percent_of_the_mean_size": 4.8, "mean_absolute_difference_in_changes_between_members_as_percent_of_their_mean_size": 15.4}, "LDA against r²SCAN+rVV10": {"on_each_member's_sign": {"agree": 3, "disagree": 0}, "on_each_pair's_order": {"agree": 3, "disagree": 0}, "mean_difference": -0.717, "mean_absolute_difference_as_percent_of_the_mean_size": 42.7, "mean_absolute_difference_in_changes_between_members_as_percent_of_their_mean_size": 120.5}}}, {"quantity": "the tetragonal phase's static permittivity normal to the film, with its fourfold axis along the film's normal", "methods_and_checks": ["DFT, for one domain at 0 K, from structures that the learned potential PET-MAD proposed. Each functional has its own relaxations. Against measurements, the static permittivity of stress-free cells in r²SCAN+rVV10 had errors of −31 to +145% (8 values) in HfO2 and its alloys and −11 to +27% (6 values) in ZrO2 and its alloys."], "members": [{"member": "Hf0.5Zr0.5O2", "note": "In every method the tetragonal cell has distorted with the cell's own period, and only 37 to 44% of the Hf and Zr that could have eight bonds keep them. That can halve its permittivity.", "r²SCAN+rVV10": 19.6, "r²SCAN": 19.8, "PBEsol": 21.0, "LDA": 20.6}, {"member": "ZrO2", "r²SCAN+rVV10": 20.3, "r²SCAN": 20.6, "PBEsol": 22.2, "LDA": 22.2}], "agreement": {"margin": 0.2, "all methods": {"on_each_member's_sign": {"agree": 2, "disagree": 0}, "on_each_pair's_order": {"agree": 1, "disagree": 0}}, "r²SCAN against r²SCAN+rVV10": {"on_each_member's_sign": {"agree": 2, "disagree": 0}, "on_each_pair's_order": {"agree": 1, "disagree": 0}, "mean_difference": 0.25, "mean_absolute_difference_as_percent_of_the_mean_size": 1.3, "mean_absolute_difference_in_changes_between_members_as_percent_of_their_mean_size": 14.3}, "PBEsol against r²SCAN+rVV10": {"on_each_member's_sign": {"agree": 2, "disagree": 0}, "on_each_pair's_order": {"agree": 1, "disagree": 0}, "mean_difference": 1.65, "mean_absolute_difference_as_percent_of_the_mean_size": 8.3, "mean_absolute_difference_in_changes_between_members_as_percent_of_their_mean_size": 71.4}, "LDA against r²SCAN+rVV10": {"on_each_member's_sign": {"agree": 2, "disagree": 0}, "on_each_pair's_order": {"agree": 1, "disagree": 0}, "mean_difference": 1.45, "mean_absolute_difference_as_percent_of_the_mean_size": 7.3, "mean_absolute_difference_in_changes_between_members_as_percent_of_their_mean_size": 128.6}}}, {"quantity": "the monoclinic phase's static permittivity normal to the film, with its long axis (when stress-free) along the film's normal and its twofold axis in the film's plane", "methods_and_checks": ["DFT, for one domain at 0 K, from structures that the learned potential PET-MAD proposed. Each functional has its own relaxations. Against measurements, the static permittivity of stress-free cells in r²SCAN+rVV10 had errors of −31 to +145% (8 values) in HfO2 and its alloys and −11 to +27% (6 values) in ZrO2 and its alloys."], "members": [{"member": "Hf0.5Zr0.5O2", "r²SCAN+rVV10": 15.9, "r²SCAN": 16.0, "PBEsol": 16.3, "LDA": 15.6}, {"member": "HfO2", "r²SCAN+rVV10": 15.0, "r²SCAN": 15.2, "PBEsol": 15.5, "LDA": 14.8}, {"member": "ZrO2", "r²SCAN+rVV10": 16.8, "r²SCAN": 16.9, "PBEsol": 17.2, "LDA": 16.4}], "agreement": {"margin": 0.2, "all methods": {"on_each_member's_sign": {"agree": 3, "disagree": 0}, "on_each_pair's_order": {"agree": 3, "disagree": 0}}, "r²SCAN against r²SCAN+rVV10": {"on_each_member's_sign": {"agree": 3, "disagree": 0}, "on_each_pair's_order": {"agree": 3, "disagree": 0}, "mean_difference": 0.133, "mean_absolute_difference_as_percent_of_the_mean_size": 0.8, "mean_absolute_difference_in_changes_between_members_as_percent_of_their_mean_size": 5.6}, "PBEsol against r²SCAN+rVV10": {"on_each_member's_sign": {"agree": 3, "disagree": 0}, "on_each_pair's_order": {"agree": 3, "disagree": 0}, "mean_difference": 0.433, "mean_absolute_difference_as_percent_of_the_mean_size": 2.7, "mean_absolute_difference_in_changes_between_members_as_percent_of_their_mean_size": 5.6}, "LDA against r²SCAN+rVV10": {"on_each_member's_sign": {"agree": 3, "disagree": 0}, "on_each_pair's_order": {"agree": 3, "disagree": 0}, "mean_difference": -0.3, "mean_absolute_difference_as_percent_of_the_mean_size": 1.9, "mean_absolute_difference_in_changes_between_members_as_percent_of_their_mean_size": 11.1}}}]}